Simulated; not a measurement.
{"material": "amorphous Hf₀.₈Mg₀.₂O₁.₈ on Si", "family": "amorphous insulators on silicon, germanium and other cubic channels", "design": {"channel": "Si", "host": "Hf", "guest": "Mg", "share": 0.2, "nitrogen": 0}, "what": "one cell of amorphous Hf₀.₈Mg₀.₂O₁.₈", "formula": "Hf28Mg7O63", "method": "Quenched from the melt with the learned potential PET-MAD, which also gave the vibrations, and relaxed with its cell in r²SCAN (our DFT code). The gap with vibrations is from one snapshot, so its difference from the gap at rest is noisy. A gap is at Γ. It passes over one filled level for every 20 anions, and up to as many empty ones that are spread over fewer than ten atoms. The optical permittivity is from r²SCAN in VASP.", "check_against_measurements": {"summary": "This method failed its check, against internal photoemission from one group on 12 channels and photoemission from seven groups on silicon. Between channels, a change in the insulator's conduction edge over the channel's valence edge was 0.68 eV off (root mean square), where 0.5 was allowed and predicting no change gives 0.70. A change of insulator was 0.69 eV off for electrons, against 0.64, and 0.87 for holes, against 0.92. Without silica, both were about twice as far off as predicting no change. Against internal photoemission, the conduction edges of insulators other than silica lay 0.5 eV too low on silicon, on average, and 0.5 eV too high on germanium. Barriers for holes were 0.7 eV too high on average, and Al₂O₃'s and HfO₂'s on silicon 0.9 to 2.3 eV too high. Nine of the alloy channels weren't compared, SiGe among them. The channel's gap, which the barrier for electrons subtracts, is unchecked, as are the density, the permittivity and the bonds.", "properties": {}}, "caveats": ["By our own rule, a cell is partly crystallised if its cations' strongest Bragg peak is over half a perfect crystal's. Glassy ones have 0.15 to 0.4 of it, and some lie between.", "The hybrid's gaps of these glasses can miss those of real films by about 2 eV either way. Silica's is 9.9 eV against a measured 8.9 (Afanas'ev and Stesmans, 2000)."], "quench_ps": 14.1, "partly_crystallised": false, "density_g_cm3": 8.038, "optical_permittivity_zz": 3.842, "gap_ev": {"r2scan": 4.536, "hse06": 5.593, "dielectric_dependent_pbe0": 6.434, "dielectric_dependent_pbe0_with_vibrations": 6.142}, "cations": {"Hf": {"anions_around": 6.143, "median_bond_angstrom": 2.081}, "Mg": {"anions_around": 5.0, "median_bond_angstrom": 2.05}}, "largest_force_left_ev_angstrom": 0.046, "structure_from_learned_potential": {"lattice_angstrom": [[10.883, 0.0, 0.0], [0.0, 10.883, 0.0], [0.0, 0.0, 10.883]], "sites_fractional": [["Hf", 0.1328, 0.4379, 0.2477], ["Hf", 0.0432, 0.8808, 0.3211], ["Hf", 0.5183, 0.5089, 0.211], ["Mg", 0.94, 0.4066, 0.459], ["Hf", 0.3202, 0.6931, 0.3521], ["O", 0.598, 0.5449, 0.569], ["O", 0.8937, 0.2241, 0.9018], ["Hf", 0.9414, 0.0189, 0.9029], ["O", 0.2627, 0.607, 0.7194], ["O", 0.0015, 0.2951, 0.3156], ["O", 0.5543, 0.073, 0.1973], ["O", 0.1465, 0.8656, 0.1641], ["O", 0.2167, 0.2193, 0.7923], ["Hf", 0.135, 0.2011, 0.4373], ["O", 0.6797, 0.7916, 0.9977], ["O", 0.202, 0.7701, 0.9565], ["O", 0.3921, 0.4477, 0.6135], ["O", 0.6847, 0.8293, 0.2489], ["Mg", 0.9327, 0.9268, 0.64], ["O", 0.5104, 0.2798, 0.7813], ["Mg", 0.8428, 0.5916, 0.2616], ["O", 0.1534, 0.7576, 0.4036], ["Hf", 0.7614, 0.6196, 0.5788], ["O", 0.3556, 0.355, 0.0792], ["Hf", 0.4458, 0.6246, 0.6581], ["O", 0.5665, 0.2895, 0.5092], ["Hf", 0.2255, 0.3987, 0.711], ["Hf", 0.5119, 0.8865, 0.2223], ["O", 0.6158, 0.0388, 0.8884], ["O", 0.9557, 0.8489, 0.9905], ["O", 0.0003, 0.0945, 0.7231], ["O", 0.7353, 0.2194, 0.7034], ["O", 0.3832, 0.5146, 0.3626], ["O", 0.5416, 0.5431, 0.0283], ["O", 0.5107, 0.9708, 0.6686], ["Hf", 0.8986, 0.154, 0.2444], ["Hf", 0.7564, 0.9024, 0.4193], ["O", 0.089, 0.3233, 0.0728], ["O", 0.1198, 0.0581, 0.9442], ["O", 0.3635, 0.8866, 0.335], ["Hf", 0.4951, 0.9047, 0.8734], ["O", 0.5039, 0.3167, 0.2822], ["O", 0.0405, 0.4025, 0.7636], ["O", 0.7711, 0.6623, 0.7576], ["Hf", 0.2467, 0.9431, 0.028], ["Hf", 0.4802, 0.391, 0.9277], ["Hf", 0.6618, 0.6311, 0.9033], ["Hf", 0.2287, 0.2567, 0.9806], ["O", 0.2452, 0.2863, 0.5607], ["O", 0.8739, 0.9634, 0.2699], ["Hf", 0.186, 0.0444, 0.7397], ["O", 0.3215, 0.9599, 0.8418], ["O", 0.0998, 0.4958, 0.4155], ["O", 0.2978, 0.4103, 0.8746], ["O", 0.5151, 0.7364, 0.801], ["O", 0.5598, 0.5082, 0.7946], ["Hf", 0.127, 0.7085, 0.7906], ["Hf", 0.8113, 0.8626, 0.1087], ["O", 0.6913, 0.7698, 0.5156], ["O", 0.8145, 0.4307, 0.6487], ["O", 0.7847, 0.0138, 0.5605], ["O", 0.7676, 0.1681, 0.3596], ["O", 0.0032, 0.649, 0.6641], ["O", 0.0715, 0.0634, 0.331], ["Hf", 0.9193, 0.269, 0.7135], ["Mg", 0.034, 0.6538, 0.4887], ["Hf", 0.4053, 0.9646, 0.5057], ["O", 0.0826, 0.8833, 0.7459], ["O", 0.9372, 0.8409, 0.4742], ["O", 0.8733, 0.5734, 0.4371], ["O", 0.3942, 0.7451, 0.5259], ["O", 0.2424, 0.3005, 0.3225], ["O", 0.8316, 0.0441, 0.058], ["O", 0.996, 0.2589, 0.5452], ["O", 0.9341, 0.7456, 0.2081], ["O", 0.3106, 0.1161, 0.0697], ["O", 0.6811, 0.531, 0.2534], ["Hf", 0.6793, 0.0463, 0.7077], ["Hf", 0.3893, 0.3445, 0.4487], ["Hf", 0.9137, 0.3828, 0.0241], ["Mg", 0.9135, 0.5454, 0.7877], ["O", 0.1989, 0.6071, 0.1951], ["O", 0.4614, 0.6963, 0.2299], ["O", 0.4063, 0.137, 0.4341], ["O", 0.4309, 0.8911, 0.0504], ["O", 0.8199, 0.2758, 0.1292], ["O", 0.8173, 0.95, 0.7856], ["Hf", 0.0754, 0.6952, 0.0795], ["Hf", 0.5847, 0.1641, 0.3606], ["O", 0.034, 0.6087, 0.9181], ["Hf", 0.6159, 0.3684, 0.666], ["O", 0.8002, 0.4972, 0.9352], ["Mg", 0.451, 0.211, 0.1361], ["Mg", 0.706, 0.1657, 0.0012], ["O", 0.578, 0.2784, 0.026], ["O", 0.2324, 0.0255, 0.5629], ["O", 0.972, 0.5118, 0.1558], ["O", 0.577, 0.9751, 0.4127]]}, "structure_after_r2scan": {"lattice_angstrom": [[10.814, 0.15, -0.05], [0.15, 10.732, -0.163], [-0.05, -0.163, 10.998]], "sites_fractional": [["Hf", 0.1397, 0.4224, 0.2309], ["Hf", 0.0434, 0.8881, 0.318], ["Hf", 0.5297, 0.5029, 0.2024], ["Mg", 0.9834, 0.4076, 0.4566], ["Hf", 0.3104, 0.6865, 0.3329], ["O", 0.6136, 0.5516, 0.5704], ["O", 0.9019, 0.2385, 0.8918], ["Hf", 0.9281, 0.0388, 0.9106], ["O", 0.2655, 0.6011, 0.7203], ["O", 0.9852, 0.3199, 0.2997], ["O", 0.5458, 0.0764, 0.1955], ["O", 0.1484, 0.8651, 0.1633], ["O", 0.2127, 0.2151, 0.7892], ["Hf", 0.1808, 0.1676, 0.4488], ["O", 0.6687, 0.8008, 0.9944], ["O", 0.1986, 0.7655, 0.9515], ["O", 0.4101, 0.444, 0.6227], ["O", 0.6869, 0.8333, 0.2452], ["Mg", 0.918, 0.9331, 0.647], ["O", 0.5623, 0.2596, 0.7792], ["Mg", 0.856, 0.5898, 0.264], ["O", 0.1559, 0.7679, 0.4055], ["Hf", 0.784, 0.6257, 0.5789], ["O", 0.2815, 0.3675, 0.1135], ["Hf", 0.4546, 0.626, 0.6541], ["O", 0.5637, 0.286, 0.5108], ["Hf", 0.2383, 0.3986, 0.7174], ["Hf", 0.5094, 0.8787, 0.2232], ["O", 0.5993, 0.0485, 0.9037], ["O", 0.9533, 0.8581, 0.9919], ["O", 0.9992, 0.0882, 0.7224], ["O", 0.7619, 0.2227, 0.6696], ["O", 0.3995, 0.5228, 0.3675], ["O", 0.5405, 0.5369, 0.0193], ["O", 0.5094, 0.9769, 0.6728], ["Hf", 0.8945, 0.1672, 0.2503], ["Hf", 0.7602, 0.9107, 0.4189], ["O", 0.0591, 0.2881, 0.0744], ["O", 0.1164, 0.0546, 0.9373], ["O", 0.3624, 0.8781, 0.3343], ["Hf", 0.4989, 0.9013, 0.8847], ["O", 0.5018, 0.3192, 0.2899], ["O", 0.0551, 0.4117, 0.7476], ["O", 0.7702, 0.6688, 0.7606], ["Hf", 0.2416, 0.9373, 0.026], ["Hf", 0.4959, 0.3828, 0.9113], ["Hf", 0.6616, 0.633, 0.9004], ["Hf", 0.2102, 0.2494, 0.9809], ["O", 0.2495, 0.302, 0.562], ["O", 0.875, 0.9702, 0.2657], ["Hf", 0.1844, 0.0334, 0.7444], ["O", 0.3219, 0.951, 0.8454], ["O", 0.1332, 0.504, 0.4033], ["O", 0.3164, 0.3902, 0.8848], ["O", 0.5145, 0.7323, 0.8001], ["O", 0.5733, 0.5008, 0.7893], ["Hf", 0.1223, 0.7032, 0.7869], ["Hf", 0.8102, 0.8688, 0.1075], ["O", 0.708, 0.76, 0.49], ["O", 0.8269, 0.4374, 0.6474], ["O", 0.7527, 0.0028, 0.5754], ["O", 0.7606, 0.1593, 0.3648], ["O", 0.9908, 0.6508, 0.6566], ["O", 0.0738, 0.073, 0.3268], ["Hf", 0.939, 0.2673, 0.6987], ["Mg", 0.0489, 0.6564, 0.4862], ["Hf", 0.4127, 0.9468, 0.5122], ["O", 0.085, 0.8743, 0.7339], ["O", 0.9411, 0.862, 0.4742], ["O", 0.8931, 0.5687, 0.4356], ["O", 0.3971, 0.7528, 0.5343], ["O", 0.248, 0.2851, 0.3268], ["O", 0.8161, 0.0525, 0.0611], ["O", 0.0216, 0.2449, 0.5347], ["O", 0.9358, 0.748, 0.206], ["O", 0.3003, 0.1173, 0.0684], ["O", 0.695, 0.5274, 0.2337], ["Hf", 0.6613, 0.0774, 0.7254], ["Hf", 0.3902, 0.3578, 0.4505], ["Hf", 0.8919, 0.3742, 0.0334], ["Mg", 0.9121, 0.5422, 0.7904], ["O", 0.2016, 0.611, 0.1913], ["O", 0.465, 0.6894, 0.221], ["O", 0.3918, 0.133, 0.434], ["O", 0.4256, 0.8883, 0.0541], ["O", 0.7901, 0.2741, 0.1336], ["O", 0.8061, 0.9732, 0.7965], ["Hf", 0.0731, 0.6929, 0.0755], ["Hf", 0.5772, 0.1587, 0.3658], ["O", 0.0289, 0.6114, 0.9118], ["Hf", 0.64, 0.3743, 0.6532], ["O", 0.7968, 0.4972, 0.933], ["Mg", 0.4005, 0.228, 0.1689], ["Mg", 0.6489, 0.1476, 0.0579], ["O", 0.5311, 0.2873, 0.0531], ["O", 0.2377, 0.0214, 0.5671], ["O", 0.9812, 0.5151, 0.1387], ["O", 0.5695, 0.9701, 0.4082]]}, "run_times": ["r²SCAN and HSE06 on the channel's crystal in our DFT code (8 atoms): 26 s on 16 vCPUs (Intel Xeon).", "melt, quench and vibrations of the glass with PET-MAD, 6 runs (98 atoms): 1,162 to 2,651 s each on 4 vCPUs (AMD EPYC, Intel Xeon).", "r²SCAN relaxation of the glass in our DFT code, 6 runs (98 atoms): 187 to 298 s each on 16 vCPUs (AMD EPYC).", "levels of the glass in our DFT code, once with HSE06 and twice with dielectric-dependent PBE0, 6 runs (98 atoms): 358 to 426 s each on 16 vCPUs (AMD EPYC).", "melt and quench of the insulator on the channel with PET-MAD, 10 runs (216 atoms): 717 to 1,215 s each on 16 vCPUs (AMD EPYC, Intel Xeon).", "r²SCAN relaxation of the stack in our DFT code, 10 runs (216 atoms): 126 to 201 s each on 16 vCPUs (AMD EPYC, Intel Xeon)."]}